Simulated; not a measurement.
{"formula": "AgMo6Te6", "space_group": "C2/m", "property": "orbital make-up of the electronic states", "method": {"name": "r²SCAN+rVV10, with Löwdin's projections of the states", "program": "our DFT code", "known_error": "In our tests on 61 crystals, our DFT code and VASP agreed within 0.05 eV on a centre and 1 point on a share nine times in ten, but another choice of orbitals often changes a share by 10 to 60% of itself, and typically moves a centre by 0.1 eV, or by 0.3 for an early metal's d and 0.7 for a metal's p."}, "notes": ["Our DFT code projects the states on free atoms' orbitals, made orthogonal by Löwdin's method, and our own script averages over energy, so counts and shares are approximate.", "A shell's centre is the mean energy of the middle 80% of its filled states, over all its element's atoms, and its marks are the means around their 10% and 90% points. Its count includes its share of the bonds, so a formally empty shell has one too.", "Energies are from the Fermi level, and states are counted down to −12 eV, or −17 for Mo 4d, Te 5s and Te 5p. A shell may have gaps between its marks, so its centre is a mean and needn't be a level. Weight in a distant band can pull a mark far out, and the centre too.", "Densities of states are of both spins, and are converged to about 5%, except beside narrow peaks and in dips. Those at the Fermi level are averaged over about 0.1 eV, so beside a steep edge they take in its tail.", "The rest of the states lies in shells that aren't named, such as most elements' outer s, or in no orbital, as between the atoms. Most metals' empty p shells aren't projected on, so their neighbours' counts and shares take in part of that weight.", "These states are calculated without spin–orbit coupling, which would split Te 5p."], "values": {"filled_shells": {"Ag 4d": {"electrons_per_atom": 9.9, "centre_eV": -4.31, "lower_mark_eV": -5.1, "upper_mark_eV": -2.8}, "Mo 4d": {"electrons_per_atom": 5.2, "centre_eV": -2.45, "lower_mark_eV": -5.0, "upper_mark_eV": -0.8}, "Te 5s": {"electrons_per_atom": 1.8, "centre_eV": -11.28, "lower_mark_eV": -12.0, "upper_mark_eV": -6.7}, "Te 5p": {"electrons_per_atom": 4.3, "centre_eV": -2.89, "lower_mark_eV": -5.0, "upper_mark_eV": -0.8}}, "states_at_the_fermi_level_per_eV_per_atom": 0.28, "mean_states_per_eV_per_atom_in_ranges_from_the_fermi_level": {"−1.5 to 0 eV": 0.87, "−0.3 to 0 eV": 0.28, "0 to 0.3 eV": 0.17, "0 to 1.5 eV": 0.31}, "shares_at_the_fermi_level_percent": {"Te 5p": 58, "Mo 4d": 36, "Ag 4d": 3, "the rest": 3}, "states_at_the_fermi_level_per_eV_per_atom_of_its_element": {"Ag 4d": 0.1, "Mo 4d": 0.21, "Te 5s": 0.003, "Te 5p": 0.35}}, "structure": {"cell": {"a": 17.676, "b": 4.57, "c": 9.269, "beta": 119.44}, "sites": [["Ag", "2a", 0, 0, 0], ["Mo", "4i", 0.1532, 0, 0.3784], ["Mo", "4i", 0.2841, 0, 0.6861], ["Mo", "4i", 0.3143, 0, 0.4341], ["Te", "4i", 0.1148, 0, 0.6389], ["Te", "4i", 0.1822, 0, 0.1006], ["Te", "4i", 0.46, 0, 0.7498]], "relaxed_in": "r²SCAN+rVV10", "starting_structure": "a measured one from the Crystallography Open Database"}, "ground_state": {"method": "r²SCAN+rVV10", "program": "our DFT code", "energy_above_hull_meV_per_atom": 0, "magnetic_order": "none"}, "notes_on_the_results": {"notes": ["Within 1.5 eV of the Fermi level the density of states, per eV and atom and averaged over about 0.1 eV, is highest (1.48) at −0.80 eV. It stays above half of that from −2.28 to −0.58 eV. Within 1.5 eV of the Fermi level it is lowest (0.034) at +0.70 eV."]}, "run_times": {"this_property": ["Our DFT code, r²SCAN+rVV10 single point with density of states (13 atoms, 320 k-points, 1,800-point k-mesh for the density of states): 1.7 min on 16 vCPUs (AMD EPYC)."]}}